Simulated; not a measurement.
{"formula": "K3DyV2O8", "space_group": "P-3m1", "property": "elastic stiffness", "method": {"name": "r²SCAN, from the stresses under small strains with the atoms relaxed, at 0 K", "program": "our DFT code", "known_error": "In our tests of r²SCAN on semiconductors and insulators without moments, the bulk modulus was typically 6% from the measured one (167 crystals), and the shear modulus 4%, mostly too high (57)."}, "notes": ["The remaining notes are on the crystal's structure and ground state.", "Dy is calculated as trivalent, with its 4f electrons held in the core, so their moment and levels are left out. Its PAW file is pslibrary's, regenerated with an added f projector that was set by agreement with VASP.", "The gap in r²SCAN is usually too narrow, but the 4f levels that are left out, above all Pr's and Tb's, can really lie inside a wide gap, and make the real one narrower still."], "caution": "Some of these results are doubtful; see the notes after them.", "structure": {"cell": {"a": 5.918, "c": 7.52}, "sites": [["K", "1a", 0, 0, 0], ["K", "2d", "1/3", "2/3", 0.3182], ["Dy", "1b", 0, 0, 0.5], ["V", "2d", "1/3", "2/3", 0.7609], ["O", "2d", "1/3", "2/3", 0.9796], ["O", "6i", 0.1751, 0.8249, 0.679]], "relaxed_in": "r²SCAN", "starting_structure": "a calculated one from the Open Quantum Materials Database"}, "values": {"bulk_modulus_GPa": null, "shear_modulus_GPa": null, "young_modulus_GPa": null, "poisson_ratio": null, "elastically_stable": null, "elastic_constants_GPa": null, "density_g_per_cm3": 3.71}, "ground_state": {"method": "r²SCAN", "program": "our DFT code", "energy_above_hull_meV_per_atom": 6, "magnetic_order_without_4f_moments": "none"}, "notes_on_the_results": {"notes": ["A strain of about 1% moves atoms by up to 0.17 Å, too far for the stresses to be taken as linear in it, so there are no reliable elastic constants. The crystal is very soft along that motion, or unstable. Atoms of the site O2, counting that element's sites in the structure's order, move furthest, one of them roughly along [011], under the strain ε₃ = +1%, ε₄ = +0.8%, ε₅ = −1.3% (x along a and y in the plane of a and b).", "A linear fit to the stresses all the same gives, in GPa, C₁₁ = 117, C₁₂ = 31.7, C₁₃ = 20.7, C₃₃ = 73.1, C₄₄ = 13.0, C₁₄ = −4.9 (atoms relaxed under strains of about 1%, x along a and y in the plane of a and b). Hill's mean of those gives a bulk modulus of 48.8 GPa and a shear modulus of 25.1 GPa. These numbers may be far off, and don't count as results.", "The remaining notes are on the crystal's structure and ground state.", "The crystal lies 6 meV per atom above another structure of this formula, one built by analogy with a form of K₃NdV₂O₈, in space group P2_1/m."]}, "run_times": {"this_property": ["Our DFT code, r²SCAN relaxation in a fixed cell for the elastic constants, 4 runs (14 atoms, 100 k-points): from 14 s (4 steps) to 24 s (8 steps) on 16 vCPUs (AMD EPYC), summing to 77 s."]}}